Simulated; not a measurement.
{"material": "amorphous Al₆₉Li₃₁ oxide", "family": "silicate glasses and oxynitrides", "design": {"base": "Al", "second": "Li", "second_percent": 31, "third": null, "third_percent": 0, "fourth": null, "fourth_percent": 0, "nitrogen": 0}, "nominal_atomic_percent": {"Al": 31.51, "Li": 14.16, "O": 54.34}, "method": "One cell of this glass, which learned potentials quenched from the melt and DFT then relaxed. One cell's values scatter about the glass's. Springs kept the hot anions from pairing. So fast a quench leaves more disorder than a real glass has, and the composition may really crystallise or unmix. VASP then calculated the cells in r²SCAN+rVV10 at one k-point, without spin. A cell counts as relaxed if no force is over 0.15 eV/Å. A learned potential proposes how the ions follow a strain or a field, and directions in which it slides are pinned. That can leave one cell's modulus a fifth too high. The moduli are Voigt's averages, an upper bound. Neighbours are counted within 1.32 times the cation's usual distance to its three nearest anions, and their means are over the cations. The mean bond length averages each kind of bond's median. The formation energy is from the elements' crystals and molecules, whose runs had their own cutoff and k-meshes, with no correction. The electrons' responses are plain r²SCAN's. The spectrum is of independent electrons on a finer mesh, with the empty bands raised by HSE06's shift. Tauc's line is fitted where α is 30,000 to 200,000 per cm, and no gap is given where it ends well below the cells' lowest transitions. The index is at 633 nm, from ε∞ in a finite field, with that spectrum's dispersion.", "check_against_measurements": {"summary": "Against measurements on dense films and bulk glasses of oxides and oxynitrides, this method's mean error, and its root-mean-square error in a change, were: density 1% low and 5% (45 cases); Young's modulus 18% low and 21% (29 cases); index 1% high and 3% (34 cases); dielectric constant κ 3% low and 37% (76 cases); Tauc gap 13% low and 23% (31 cases, and 1 with no value). Over amorphous materials of all sorts, they were 1% high and 2% for 50 bond lengths, and 1% high and 13% for 53 coordination numbers. No formation energy or thermal conductivity was compared.", "properties": {"density": {"bar": "met", "least_change_taken_as_resolved": "12%"}, "Young's modulus": {"bar": "missed, with an error in a change of 21% (23% among films), against a bar of 11% and 64% for predicting no change", "least_change_taken_as_resolved": "26%"}, "refractive index": {"bar": "missed, with an error in a change of 4.1% among films, against a bar of 3.5% and 19% for predicting no change", "least_change_taken_as_resolved": "7%"}, "dielectric constant κ": {"bar": "missed, with an error in a change of 37% (45% among films), against a bar of 15% and 90% for predicting no change", "least_change_taken_as_resolved": "57%"}, "Tauc gap": {"bar": "missed, with an error in a change of 23%, against a bar of 9% and 39% for predicting no change", "least_change_taken_as_resolved": "26%"}, "mean bond length": {"bar": "missed, with an error in a change of 2.7% among films, against a bar of 2% and 22% for predicting no change", "least_change_taken_as_resolved": "4%"}, "mean coordination number": {"bar": "missed, with an error in a change of 13% (15% among films), against a bar of 10% and 69% for predicting no change", "least_change_taken_as_resolved": "17%"}}}, "atoms_in_the_cell": {"Al": 32, "Li": 14, "O": 55}, "density_g_per_cm3": 2.788, "youngs_modulus_gpa": 130.518, "mean_coordination": 4.239, "mean_bond_length_angstrom": 1.845, "formation_energy_ev_per_atom": -3.044, "static_dielectric_constant": 7.78, "refractive_index": 1.635, "tauc_gap_ev": 5.678, "bulk_modulus_gpa": 94.792, "shear_modulus_gpa": 51.364, "electronic_dielectric_constant": 2.632, "hse06_gap_between_levels_at_gamma_ev": 5.579, "failures": [], "structure_from_the_learned_potential": {"cubic_cell_side_angstrom": 10.308, "positions_angstrom": {"Al": [[3.179, 2.403, 6.362], [9.371, 6.77, 2.409], [1.156, 0.097, 6.159], [2.709, 8.463, 8.032], [6.971, 6.178, 4.026], [3.188, 4.999, 1.068], [5.364, 3.214, 0.164], [8.114, 2.846, 1.123], [7.261, 0.414, 6.102], [4.308, 0.121, 10.208], [9.378, 9.379, 4.103], [7.71, 4.071, 8.462], [5.13, 7.178, 6.523], [7.713, 1.38, 3.42], [9.842, 5.685, 4.949], [4.856, 1.326, 4.237], [10.203, 3.678, 2.615], [1.357, 9.792, 10.084], [2.601, 5.555, 6.307], [6.995, 1.157, 9.18], [2.811, 3.861, 4.012], [8.856, 6.878, 9.499], [4.407, 7.532, 0.879], [0.3, 4.097, 9.724], [4.104, 6.85, 3.697], [1.185, 6.598, 0.071], [0.057, 1.817, 8.48], [3.073, 9.587, 2.485], [8.124, 7.798, 6.461], [0.657, 7.098, 7.604], [6.349, 8.429, 9.006], [7.78, 3.581, 5.414]], "Li": [[3.353, 2.102, 1.937], [4.072, 5.896, 8.763], [5.316, 4.422, 5.561], [9.059, 9.55, 8.586], [6.806, 5.677, 1.002], [4.412, 0.407, 7.297], [8.24, 9.83, 1.046], [1.356, 8.061, 4.539], [5.734, 3.617, 2.893], [3.803, 9.506, 5.323], [0.436, 2.944, 5.778], [5.284, 3.686, 7.766], [3.13, 2.736, 9.225], [1.395, 1.077, 3.396]], "O": [[1.278, 8.126, 9.395], [4.443, 5.569, 6.83], [4.223, 4.474, 10.033], [6.058, 1.712, 3.065], [4.328, 1.79, 0.372], [1.5, 4.859, 0.573], [5.546, 7.042, 4.771], [0.01, 0.335, 9.427], [1.725, 10.023, 1.464], [1.313, 8.806, 6.922], [1.345, 2.827, 9.106], [9.213, 3.206, 8.693], [9.264, 7.647, 7.772], [6.702, 4.464, 4.277], [10.094, 5.338, 3.198], [4.912, 6.477, 2.184], [6.962, 4.048, 6.882], [8.745, 2.64, 2.806], [9.986, 7.818, 3.652], [2.965, 9.932, 9.157], [9.626, 3.746, 0.886], [6.617, 3.781, 1.239], [7.75, 0.514, 7.767], [0.59, 10.12, 4.532], [8.257, 6.529, 5.27], [4.086, 8.516, 6.924], [5.064, 7.413, 9.597], [6.595, 7.786, 7.328], [2.161, 3.822, 6.014], [2.421, 6.607, 7.836], [5.555, 0.339, 5.563], [7.812, 1.798, 5.164], [3.461, 0.747, 3.318], [7.879, 8.396, 9.834], [3.089, 5.623, 4.481], [8.276, 9.309, 5.564], [4.344, 9.257, 1.259], [9.421, 4.082, 5.43], [5.741, 10.141, 9.223], [3.625, 3.943, 2.401], [9.878, 7.025, 0.77], [3.146, 8.323, 3.714], [6.457, 2.87, 9.097], [8.378, 10.162, 2.943], [2.812, 6.808, 0.848], [7.654, 6.588, 2.492], [1.316, 3.013, 3.421], [7.701, 5.555, 9.399], [7.795, 1.272, 0.412], [4.141, 2.322, 7.746], [0.842, 6.294, 5.954], [4.157, 2.873, 4.865], [2.789, 0.722, 6.038], [0.14, 5.818, 8.967], [0.242, 1.393, 6.823]]}}, "structure_relaxed_by_dft": {"cubic_cell_side_angstrom": 10.311, "positions_angstrom": {"Al": [[3.186, 2.405, 6.359], [9.382, 6.774, 2.409], [1.163, 0.097, 6.161], [2.708, 8.463, 8.04], [6.975, 6.183, 4.029], [3.184, 5.002, 1.065], [5.361, 3.218, 0.169], [8.114, 2.849, 1.122], [7.265, 0.413, 6.102], [4.305, 0.126, 10.214], [9.387, 9.378, 4.107], [7.706, 4.068, 8.463], [5.136, 7.18, 6.529], [7.719, 1.377, 3.421], [9.848, 5.691, 4.945], [4.859, 1.324, 4.229], [10.203, 3.679, 2.61], [1.354, 9.788, 10.09], [2.601, 5.556, 6.304], [6.991, 1.157, 9.181], [2.811, 3.867, 4.012], [8.858, 6.878, 9.5], [4.41, 7.538, 0.879], [0.293, 4.098, 9.727], [4.11, 6.851, 3.695], [1.187, 6.597, 0.068], [0.047, 1.811, 8.49], [3.07, 9.588, 2.492], [8.129, 7.801, 6.462], [0.658, 7.098, 7.606], [6.351, 8.437, 9.004], [7.785, 3.581, 5.416]], "Li": [[3.311, 2.114, 1.939], [4.068, 5.905, 8.766], [5.332, 4.402, 5.576], [9.068, 9.549, 8.574], [6.808, 5.682, 1.012], [4.42, 0.399, 7.313], [8.265, 9.838, 1.039], [1.363, 8.053, 4.563], [5.725, 3.619, 2.9], [3.814, 9.511, 5.324], [0.428, 2.942, 5.803], [5.27, 3.721, 7.781], [3.124, 2.737, 9.229], [1.375, 1.069, 3.368]], "O": [[1.281, 8.123, 9.391], [4.443, 5.571, 6.831], [4.227, 4.482, 10.036], [6.066, 1.711, 3.064], [4.316, 1.797, 0.372], [1.502, 4.861, 0.563], [5.549, 7.038, 4.775], [0.007, 0.327, 9.436], [1.719, 10.018, 1.47], [1.315, 8.806, 6.924], [1.334, 2.814, 9.128], [9.213, 3.207, 8.693], [9.267, 7.642, 7.773], [6.713, 4.467, 4.277], [10.098, 5.339, 3.196], [4.919, 6.486, 2.183], [6.961, 4.043, 6.884], [8.752, 2.635, 2.801], [9.994, 7.812, 3.664], [2.962, 9.932, 9.165], [9.622, 3.756, 0.886], [6.617, 3.783, 1.241], [7.748, 0.515, 7.768], [0.597, 10.118, 4.534], [8.259, 6.527, 5.277], [4.084, 8.514, 6.932], [5.057, 7.428, 9.594], [6.599, 7.8, 7.325], [2.162, 3.821, 6.004], [2.421, 6.604, 7.835], [5.561, 0.337, 5.555], [7.818, 1.799, 5.165], [3.461, 0.746, 3.317], [7.883, 8.397, 9.83], [3.092, 5.629, 4.481], [8.284, 9.311, 5.567], [4.338, 9.263, 1.258], [9.424, 4.089, 5.426], [5.737, 10.144, 9.227], [3.631, 3.955, 2.402], [9.884, 7.03, 0.767], [3.154, 8.323, 3.716], [6.456, 2.871, 9.106], [8.39, 10.164, 2.947], [2.813, 6.813, 0.843], [7.664, 6.593, 2.496], [1.326, 3.015, 3.399], [7.702, 5.554, 9.396], [7.797, 1.277, 0.407], [4.145, 2.329, 7.748], [0.846, 6.296, 5.955], [4.157, 2.869, 4.856], [2.793, 0.725, 6.043], [0.14, 5.818, 8.971], [0.244, 1.385, 6.834]]}}, "run_times": ["melt and quench on the learned potential PET-MAD-S 1.6 (with VASP's single points, to correct its pressure), 6 runs (100 to 101 atoms): 3,190 to 6,547 s each on 4 vCPUs (AMD EPYC, Intel Xeon).", "r²SCAN+rVV10 relaxation in VASP, 6 runs (100 to 101 atoms): 152 to 332 s each on 16 vCPUs (AMD EPYC, Intel Xeon).", "r²SCAN response to a field in VASP, 4 runs (100 to 101 atoms): 584 to 834 s each on 16 vCPUs (AMD EPYC, Intel Xeon).", "r²SCAN+rVV10 force constants in VASP, 4 runs (100 to 101 atoms): 343 to 790 s each on 16 vCPUs (AMD EPYC, Intel Xeon).", "r²SCAN+rVV10 elastic constants in VASP, 6 runs (100 to 101 atoms): 437 to 972 s each on 16 vCPUs (AMD EPYC, Intel Xeon).", "HSE06 levels in VASP, 4 runs (100 to 101 atoms): 89 to 107 s each on 16 vCPUs (AMD EPYC, Intel Xeon).", "r²SCAN optical spectrum in VASP, 4 runs (100 to 101 atoms): 271 to 508 s each on 16 vCPUs (AMD EPYC, Intel Xeon)."]}